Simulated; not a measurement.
{"material": "amorphous Zr₀.₉Al₀.₁O₁.₆₇N₀.₁₉ on Si", "family": "amorphous insulators on silicon, germanium and other cubic channels", "design": {"channel": "Si", "host": "Zr", "guest": "Al", "share": 0.1, "nitrogen": 0.1}, "what": "one periodic stack of amorphous Zr₀.₉Al₀.₁O₁.₆₇N₀.₁₉ and Si(001), with two interfaces", "formula": "Al4Zr36N10O79Si88", "method": "A stack is periodic, with two abrupt interfaces on Si(001), and has no native oxide, interlayer, hydrogen or fixed charge. The insulator has just enough extra anions to take the electrons of the faces' cut bonds. The insulator was melted and quenched between the faces by the learned potential PET-MAD, with every mass set to 25 u, under restraints that keep the channel whole, its back bonds free of anions, the anions apart and the film unpolarised. Then r²SCAN relaxed it for up to about eight steps at one k-point, with the channel's inner planes held, and lined up the two sides by the potentials at their atoms. The insulator's edges are medians over 6 cells of the glass alone, which PET-MAD quenched and r²SCAN relaxed. They are from PBE0 with 1/ε∞ of exact exchange, in one snapshot of PET-MAD's zero-point and 300 K vibrations. The channel's edges are HSE06's at r²SCAN's lattice, with the valence edge raised as spin–orbit coupling raises r²SCAN's. The code is our DFT code, but for the channel's lattice and spin–orbit shift and the glass's ε∞, which are VASP's.", "check_against_measurements": {"summary": "This method failed its check, against internal photoemission from one group on 12 channels and photoemission from seven groups on silicon. Between channels, a change in the insulator's conduction edge over the channel's valence edge was 0.68 eV off (root mean square), where 0.5 was allowed and predicting no change gives 0.70. A change of insulator was 0.69 eV off for electrons, against 0.64, and 0.87 for holes, against 0.92. Without silica, both were about twice as far off as predicting no change. Against internal photoemission, the conduction edges of insulators other than silica lay 0.5 eV too low on silicon, on average, and 0.5 eV too high on germanium. Barriers for holes were 0.7 eV too high on average, and Al₂O₃'s and HfO₂'s on silicon 0.9 to 2.3 eV too high. Nine of the alloy channels weren't compared, SiGe among them. The channel's gap, which the barrier for electrons subtracts, is unchecked, as are the density, the permittivity and the bonds.", "properties": {}}, "caveats": ["The potential feels no long-range field, and it sets where the ions near the interface end up, and so the interface's dipole. Melting eight pairs again in r²SCAN moved their mean barriers by up to 0.7 eV, and the standard errors leave that out.", "A stack has a gap if r²SCAN gives it over 0.3 eV at its one k-point. The others are averaged in, and the mean is unsound if they are the majority.", "By our own rule, a cell is partly crystallised if its cations' strongest Bragg peak is over half a perfect crystal's. Glassy ones have 0.15 to 0.4 of it, and some lie between.", "The hybrid's gaps of these glasses can miss those of real films by about 2 eV either way. Silica's is 9.9 eV against a measured 8.9 (Afanas'ev and Stesmans, 2000)."], "why_null": "On silicon, melts by this potential put the conduction edges of Al₂O₃, AlN and ZrO₂ 0.9 to 1.7 eV below those from internal photoemission, so such melts' barriers are left null where the cations are mostly Al or mostly Zr.", "against_photoemission": "This very pair wasn't compared. In the check's ZrO₂ on Si, the insulator's conduction edge over the channel's valence edge is 0.57 eV below the median of 3 series of measurements (whose values span 1.0 eV), and the barrier for holes is 0.30 eV above the median of 3 series of measurements (whose values span 0.6 eV). Nitrogen moves the valence edge, and this design may miss by another amount.", "this_stack": {"electron_barrier_ev": null, "hole_barrier_ev": null, "r2scan_gap_at_one_k_point_ev": 0.044}, "mean_of_all_stacks": {"electron_barrier_ev": null, "hole_barrier_ev": null, "percent_with_a_gap": 70.0}, "partly_crystallised": false, "strongest_bragg_peak_of_the_cations": 0.28, "mean_atom_of_the_channel_faces": {"bonds_to_insulator_anions": 1.875, "bonds_to_insulator_cations": 0.0, "bonds_along_the_face": 0.125, "share_with_under_four_bonds": 0.0}, "largest_force_left_ev_angstrom": 0.073, "quench_ps": 13.8, "structure_from_learned_potential": {"lattice_angstrom": [[10.88, 0.0, 0.0], [0.0, 10.88, 0.0], [0.0, 0.0, 30.288]], "sites_fractional": [["Si", 0.9806, 0.9722, 0.4506], ["Si", 0.2706, 0.2725, 0.4514], ["Si", 0.9957, 0.5009, 0.4582], ["Si", 0.3038, 0.8057, 0.4549], ["Si", 0.5038, 0.0064, 0.438], ["Si", 0.701, 0.2128, 0.4539], ["Si", 0.4745, 0.4825, 0.449], ["Si", 0.7533, 0.7794, 0.4507], ["Si", 0.1221, 0.3812, 0.4092], ["Si", 0.3675, 0.1332, 0.4016], ["Si", 0.1343, 0.8757, 0.4072], ["Si", 0.3737, 0.6353, 0.408], ["Si", 0.6174, 0.3684, 0.4065], ["Si", 0.8692, 0.1265, 0.411], ["Si", 0.6294, 0.8774, 0.3981], ["Si", 0.8579, 0.6141, 0.4107], ["Si", 0.9988, 0.2506, 0.3635], ["Si", 0.2465, 0.0012, 0.3589], ["Si", 0.9977, 0.7431, 0.3638], ["Si", 0.2479, 0.5052, 0.3619], ["Si", 0.4981, 0.2511, 0.358], ["Si", 0.7573, 0.0061, 0.3584], ["Si", 0.4998, 0.7473, 0.3587], ["Si", 0.7442, 0.4949, 0.3611], ["Si", 0.125, 0.125, 0.3143], ["Si", 0.375, 0.375, 0.3143], ["Si", 0.125, 0.625, 0.3143], ["Si", 0.375, 0.875, 0.3143], ["Si", 0.625, 0.125, 0.3143], ["Si", 0.875, 0.375, 0.3143], ["Si", 0.625, 0.625, 0.3143], ["Si", 0.875, 0.875, 0.3143], ["Si", 0.0, 0.0, 0.2694], ["Si", 0.25, 0.25, 0.2694], ["Si", 0.0, 0.5, 0.2694], ["Si", 0.25, 0.75, 0.2694], ["Si", 0.5, 0.0, 0.2694], ["Si", 0.75, 0.25, 0.2694], ["Si", 0.5, 0.5, 0.2694], ["Si", 0.75, 0.75, 0.2694], ["Si", 0.125, 0.375, 0.2245], ["Si", 0.375, 0.125, 0.2245], ["Si", 0.125, 0.875, 0.2245], ["Si", 0.375, 0.625, 0.2245], ["Si", 0.625, 0.375, 0.2245], ["Si", 0.875, 0.125, 0.2245], ["Si", 0.625, 0.875, 0.2245], ["Si", 0.875, 0.625, 0.2245], ["Si", 0.0, 0.25, 0.1796], ["Si", 0.25, 0.0, 0.1796], ["Si", 0.0, 0.75, 0.1796], ["Si", 0.25, 0.5, 0.1796], ["Si", 0.5, 0.25, 0.1796], ["Si", 0.75, 0.0, 0.1796], ["Si", 0.5, 0.75, 0.1796], ["Si", 0.75, 0.5, 0.1796], ["Si", 0.125, 0.125, 0.1347], ["Si", 0.375, 0.375, 0.1347], ["Si", 0.125, 0.625, 0.1347], ["Si", 0.375, 0.875, 0.1347], ["Si", 0.625, 0.125, 0.1347], ["Si", 0.875, 0.375, 0.1347], ["Si", 0.625, 0.625, 0.1347], ["Si", 0.875, 0.875, 0.1347], ["Si", 0.0028, 0.9963, 0.0886], ["Si", 0.2528, 0.2516, 0.0873], ["Si", 0.0024, 0.4974, 0.092], ["Si", 0.2408, 0.7608, 0.0908], ["Si", 0.5011, 0.0002, 0.088], ["Si", 0.7452, 0.2541, 0.0907], ["Si", 0.4987, 0.4979, 0.0882], ["Si", 0.7543, 0.7461, 0.0891], ["Si", 0.1201, 0.3775, 0.0445], ["Si", 0.3825, 0.1322, 0.0406], ["Si", 0.1241, 0.8777, 0.0381], ["Si", 0.3624, 0.6299, 0.0501], ["Si", 0.6257, 0.3737, 0.0413], ["Si", 0.8716, 0.1248, 0.0497], ["Si", 0.6276, 0.8665, 0.0443], ["Si", 0.8884, 0.6226, 0.046], ["Si", 0.9771, 0.2581, 0.0027], ["Si", 0.2799, 0.9877, 0.9948], ["Si", 0.0299, 0.7127, 0.9946], ["Si", 0.2033, 0.5496, 0.0058], ["Si", 0.537, 0.2235, 0.9909], ["Si", 0.7421, 0.0111, 0.0031], ["Si", 0.4725, 0.7612, 0.0034], ["Si", 0.7848, 0.4773, 0.0024], ["O", 0.9862, 0.181, 0.5655], ["O", 0.2464, 0.0521, 0.7568], ["O", 0.8899, 0.7707, 0.8616], ["Zr", 0.971, 0.0578, 0.7073], ["Zr", 0.6703, 0.2099, 0.5618], ["Zr", 0.6153, 0.9816, 0.7371], ["Zr", 0.6156, 0.3452, 0.8831], ["O", 0.3778, 0.3736, 0.467], ["O", 0.076, 0.8963, 0.5944], ["O", 0.7589, 0.0408, 0.5544], ["Zr", 0.0942, 0.4186, 0.8612], ["Zr", 0.3599, 0.3869, 0.9218], ["O", 0.899, 0.7945, 0.5477], ["Al", 0.3753, 0.1197, 0.7332], ["O", 0.4944, 0.8463, 0.7677], ["O", 0.4666, 0.8435, 0.8696], ["O", 0.7289, 0.4242, 0.7643], ["Zr", 0.3278, 0.2639, 0.5538], ["Zr", 0.3576, 0.469, 0.808], ["N", 0.2723, 0.5559, 0.7514], ["O", 0.0894, 0.3129, 0.7151], ["O", 0.2026, 0.3602, 0.8077], ["N", 0.9645, 0.5622, 0.7315], ["N", 0.0762, 0.9395, 0.8828], ["O", 0.339, 0.2508, 0.702], ["Zr", 0.8822, 0.1838, 0.8272], ["O", 0.276, 0.4515, 0.6592], ["O", 0.762, 0.4666, 0.8702], ["O", 0.2047, 0.3028, 0.9046], ["O", 0.2891, 0.4895, 0.9672], ["O", 0.8829, 0.8575, 0.457], ["O", 0.9511, 0.3987, 0.8093], ["Zr", 0.7843, 0.5766, 0.7248], ["O", 0.3018, 0.1719, 0.6106], ["Al", 0.7977, 0.8455, 0.6779], ["Zr", 0.7175, 0.5178, 0.6198], ["O", 0.033, 0.177, 0.9633], ["O", 0.6203, 0.1615, 0.6293], ["O", 0.8137, 0.669, 0.659], ["O", 0.6275, 0.8397, 0.6854], ["N", 0.9849, 0.879, 0.6807], ["O", 0.8899, 0.5412, 0.5922], ["Zr", 0.6981, 0.8395, 0.5622], ["Zr", 0.5989, 0.2828, 0.779], ["O", 0.2395, 0.0777, 0.85], ["Zr", 0.6, 0.7624, 0.8208], ["N", 0.712, 0.2552, 0.8319], ["O", 0.3707, 0.652, 0.6023], ["O", 0.9191, 0.1845, 0.6649], ["Zr", 0.8118, 0.623, 0.9017], ["Zr", 0.1918, 0.2678, 0.6646], ["Al", 0.8033, 0.4778, 0.8123], ["O", 0.9588, 0.7445, 0.948], ["O", 0.4871, 0.1749, 0.5553], ["O", 0.9795, 0.0891, 0.7761], ["O", 0.7502, 0.553, 0.9585], ["O", 0.8189, 0.8743, 0.617], ["N", 0.6231, 0.677, 0.5885], ["O", 0.405, 0.6979, 0.6993], ["O", 0.0279, 0.9746, 0.5033], ["Zr", 0.4909, 0.5593, 0.5579], ["Zr", 0.4278, 0.6667, 0.8951], ["O", 0.5885, 0.421, 0.5804], ["O", 0.0011, 0.5581, 0.8919], ["Zr", 0.1407, 0.9905, 0.8026], ["N", 0.5126, 0.2724, 0.9389], ["O", 0.5111, 0.494, 0.9017], ["O", 0.7541, 0.4221, 0.6772], ["Zr", 0.3, 0.9173, 0.8846], ["O", 0.2006, 0.8237, 0.722], ["Zr", 0.1709, 0.8959, 0.6539], ["Zr", 0.4574, 0.056, 0.6257], ["Zr", 0.4073, 0.5081, 0.7014], ["Zr", 0.9449, 0.0083, 0.5643], ["O", 0.4821, 0.3394, 0.8365], ["O", 0.7927, 0.3184, 0.5976], ["O", 0.8358, 0.048, 0.8663], ["O", 0.732, 0.268, 0.5026], ["O", 0.6851, 0.1888, 0.7285], ["O", 0.5535, 0.9176, 0.5966], ["Zr", 0.0693, 0.7636, 0.5152], ["Zr", 0.097, 0.4514, 0.7587], ["O", 0.4929, 0.699, 0.9566], ["O", 0.6378, 0.112, 0.9893], ["O", 0.9691, 0.4233, 0.5036], ["O", 0.7152, 0.8989, 0.7947], ["O", 0.7871, 0.9986, 0.7044], ["N", 0.2635, 0.0304, 0.9422], ["Zr", 0.2119, 0.5564, 0.6073], ["O", 0.0942, 0.6486, 0.5656], ["O", 0.5987, 0.1006, 0.4654], ["O", 0.2515, 0.7797, 0.5041], ["O", 0.5213, 0.55, 0.4937], ["O", 0.1416, 0.0744, 0.672], ["O", 0.3301, 0.4451, 0.5624], ["O", 0.1131, 0.5846, 0.8185], ["O", 0.4794, 0.4198, 0.7546], ["Zr", 0.0307, 0.7401, 0.7247], ["O", 0.8763, 0.3632, 0.9868], ["O", 0.8329, 0.769, 0.7326], ["O", 0.233, 0.2167, 0.5001], ["O", 0.4425, 0.6433, 0.8177], ["O", 0.0591, 0.631, 0.4727], ["O", 0.5645, 0.5664, 0.6654], ["O", 0.6837, 0.7864, 0.4981], ["Zr", 0.7495, 0.2391, 0.6695], ["O", 0.2375, 0.8325, 0.8166], ["Zr", 0.335, 0.7468, 0.7608], ["Zr", 0.0956, 0.7225, 0.8613], ["Zr", 0.5048, 0.7548, 0.643], ["O", 0.2929, 0.5031, 0.8726], ["O", 0.4714, 0.0407, 0.693], ["Zr", 0.9026, 0.918, 0.9035], ["O", 0.0069, 0.8253, 0.7874], ["O", 0.0037, 0.2443, 0.8708], ["O", 0.6539, 0.7047, 0.8825], ["O", 0.4993, 0.1182, 0.7717], ["O", 0.8165, 0.9593, 0.9618], ["O", 0.1139, 0.6841, 0.6496], ["N", 0.7548, 0.6424, 0.7985], ["O", 0.1131, 0.3818, 0.6032], ["Al", 0.8445, 0.7909, 0.7937], ["Zr", 0.9512, 0.7225, 0.6115], ["N", 0.2504, 0.7413, 0.9012], ["Zr", 0.1304, 0.1292, 0.9079], ["Zr", 0.9581, 0.367, 0.5667], ["O", 0.3817, 0.8779, 0.9977], ["O", 0.3527, 0.8956, 0.6386], ["O", 0.4127, 0.9089, 0.4647]]}, "structure_after_r2scan": {"lattice_angstrom": [[10.88, 0.0, 0.0], [0.0, 10.88, 0.0], [0.0, 0.0, 30.288]], "sites_fractional": [["Si", 0.9809, 0.9692, 0.452], ["Si", 0.2718, 0.274, 0.4498], ["Si", 0.9992, 0.5053, 0.4586], ["Si", 0.3043, 0.8045, 0.4533], ["Si", 0.5042, 0.0061, 0.4357], ["Si", 0.7049, 0.2106, 0.4526], ["Si", 0.478, 0.4835, 0.4472], ["Si", 0.7504, 0.7794, 0.4503], ["Si", 0.1216, 0.3832, 0.4086], ["Si", 0.3666, 0.134, 0.4003], ["Si", 0.1335, 0.8748, 0.407], ["Si", 0.375, 0.6359, 0.4067], ["Si", 0.6211, 0.3682, 0.4057], ["Si", 0.8741, 0.1262, 0.4106], ["Si", 0.6286, 0.8748, 0.3965], ["Si", 0.8593, 0.615, 0.4109], ["Si", 0.9996, 0.2518, 0.3631], ["Si", 0.2462, 1.0, 0.3588], ["Si", 0.9976, 0.7428, 0.364], ["Si", 0.2487, 0.505, 0.3618], ["Si", 0.4994, 0.2516, 0.358], ["Si", 0.7584, 0.0058, 0.3589], ["Si", 0.4989, 0.7469, 0.3578], ["Si", 0.7463, 0.4958, 0.3609], ["Si", 0.125, 0.125, 0.3143], ["Si", 0.375, 0.375, 0.3143], ["Si", 0.125, 0.625, 0.3143], ["Si", 0.375, 0.875, 0.3143], ["Si", 0.625, 0.125, 0.3143], ["Si", 0.875, 0.375, 0.3143], ["Si", 0.625, 0.625, 0.3143], ["Si", 0.875, 0.875, 0.3143], ["Si", 0.0, 0.0, 0.2694], ["Si", 0.25, 0.25, 0.2694], ["Si", 0.0, 0.5, 0.2694], ["Si", 0.25, 0.75, 0.2694], ["Si", 0.5, 0.0, 0.2694], ["Si", 0.75, 0.25, 0.2694], ["Si", 0.5, 0.5, 0.2694], ["Si", 0.75, 0.75, 0.2694], ["Si", 0.125, 0.375, 0.2245], ["Si", 0.375, 0.125, 0.2245], ["Si", 0.125, 0.875, 0.2245], ["Si", 0.375, 0.625, 0.2245], ["Si", 0.625, 0.375, 0.2245], ["Si", 0.875, 0.125, 0.2245], ["Si", 0.625, 0.875, 0.2245], ["Si", 0.875, 0.625, 0.2245], ["Si", 0.0, 0.25, 0.1796], ["Si", 0.25, 0.0, 0.1796], ["Si", 0.0, 0.75, 0.1796], ["Si", 0.25, 0.5, 0.1796], ["Si", 0.5, 0.25, 0.1796], ["Si", 0.75, 0.0, 0.1796], ["Si", 0.5, 0.75, 0.1796], ["Si", 0.75, 0.5, 0.1796], ["Si", 0.125, 0.125, 0.1347], ["Si", 0.375, 0.375, 0.1347], ["Si", 0.125, 0.625, 0.1347], ["Si", 0.375, 0.875, 0.1347], ["Si", 0.625, 0.125, 0.1347], ["Si", 0.875, 0.375, 0.1347], ["Si", 0.625, 0.625, 0.1347], ["Si", 0.875, 0.875, 0.1347], ["Si", 0.0052, 0.994, 0.0883], ["Si", 0.2552, 0.2491, 0.087], ["Si", 0.0051, 0.4944, 0.0917], ["Si", 0.2439, 0.7583, 0.0905], ["Si", 0.5044, 0.9971, 0.0878], ["Si", 0.7478, 0.2505, 0.0906], ["Si", 0.5005, 0.4957, 0.0883], ["Si", 0.7561, 0.7443, 0.089], ["Si", 0.124, 0.3749, 0.0435], ["Si", 0.3856, 0.1283, 0.0403], ["Si", 0.126, 0.8738, 0.0373], ["Si", 0.3646, 0.6259, 0.0499], ["Si", 0.6277, 0.3703, 0.0414], ["Si", 0.8737, 0.1211, 0.0491], ["Si", 0.6305, 0.864, 0.0433], ["Si", 0.8898, 0.6202, 0.0457], ["Si", 0.9797, 0.255, 0.0026], ["Si", 0.2846, 0.9816, 0.9948], ["Si", 0.0318, 0.7074, 0.9943], ["Si", 0.2063, 0.5473, 0.005], ["Si", 0.5421, 0.2185, 0.9909], ["Si", 0.7463, 0.0076, 0.0017], ["Si", 0.4755, 0.7554, 0.0032], ["Si", 0.7878, 0.4722, 0.003], ["O", 0.9927, 0.1707, 0.5642], ["O", 0.2554, 0.0372, 0.7566], ["O", 0.8973, 0.7605, 0.8601], ["Zr", 0.9791, 0.0427, 0.7067], ["Zr", 0.6697, 0.2091, 0.5608], ["Zr", 0.6271, 0.9634, 0.7392], ["Zr", 0.6211, 0.3397, 0.8836], ["O", 0.3776, 0.3773, 0.4617], ["O", 0.0847, 0.8766, 0.5915], ["O", 0.7638, 0.0348, 0.5539], ["Zr", 0.1012, 0.4096, 0.8605], ["Zr", 0.3624, 0.3803, 0.9223], ["O", 0.9016, 0.7792, 0.5478], ["Al", 0.3871, 0.1018, 0.7349], ["O", 0.5037, 0.8323, 0.7676], ["O", 0.4691, 0.8302, 0.8702], ["O", 0.7361, 0.4123, 0.7612], ["Zr", 0.3215, 0.2574, 0.555], ["Zr", 0.3656, 0.4556, 0.8078], ["N", 0.2799, 0.5423, 0.7503], ["O", 0.0961, 0.2959, 0.7134], ["O", 0.2105, 0.3486, 0.8071], ["N", 0.9785, 0.5481, 0.7278], ["N", 0.0789, 0.9355, 0.8808], ["O", 0.3508, 0.2297, 0.7016], ["Zr", 0.8906, 0.1722, 0.8264], ["O", 0.2854, 0.4333, 0.6581], ["O", 0.7703, 0.4587, 0.8727], ["O", 0.2097, 0.2945, 0.9044], ["O", 0.2913, 0.4931, 0.9646], ["O", 0.8722, 0.8667, 0.4527], ["O", 0.9594, 0.3883, 0.8076], ["Zr", 0.7961, 0.5624, 0.7252], ["O", 0.3143, 0.1553, 0.6111], ["Al", 0.8074, 0.8302, 0.6787], ["Zr", 0.7274, 0.5064, 0.6192], ["O", 0.0343, 0.1737, 0.9626], ["O", 0.6216, 0.1569, 0.6278], ["O", 0.8202, 0.6593, 0.658], ["O", 0.6379, 0.8256, 0.6853], ["N", 0.9938, 0.8599, 0.6796], ["O", 0.903, 0.5275, 0.5932], ["Zr", 0.7053, 0.8312, 0.5628], ["Zr", 0.6073, 0.273, 0.7775], ["O", 0.2482, 0.0701, 0.8503], ["Zr", 0.6098, 0.7423, 0.821], ["N", 0.7289, 0.2649, 0.8292], ["O", 0.3803, 0.6399, 0.602], ["O", 0.9196, 0.1589, 0.6615], ["Zr", 0.8214, 0.6144, 0.9034], ["Zr", 0.205, 0.249, 0.665], ["Al", 0.8031, 0.4504, 0.8136], ["O", 0.9613, 0.736, 0.9468], ["O", 0.4879, 0.1878, 0.5495], ["O", 0.9892, 0.0786, 0.7753], ["O", 0.7508, 0.5469, 0.959], ["O", 0.8292, 0.868, 0.617], ["N", 0.6328, 0.6678, 0.5879], ["O", 0.4181, 0.6846, 0.7005], ["O", 0.0252, 0.9644, 0.5045], ["Zr", 0.5015, 0.5516, 0.5567], ["Zr", 0.4293, 0.6588, 0.8963], ["O", 0.6027, 0.4133, 0.5769], ["O", 0.0098, 0.5501, 0.8904], ["Zr", 0.1484, 0.9829, 0.8039], ["N", 0.5166, 0.2692, 0.9388], ["O", 0.5145, 0.4848, 0.8983], ["O", 0.7659, 0.4111, 0.6756], ["Zr", 0.3056, 0.9098, 0.8855], ["O", 0.2109, 0.8079, 0.7204], ["Zr", 0.1791, 0.8764, 0.6533], ["Zr", 0.4647, 0.0416, 0.629], ["Zr", 0.4146, 0.4955, 0.7009], ["Zr", 0.945, 0.0007, 0.5677], ["O", 0.4922, 0.3257, 0.8348], ["O", 0.8014, 0.3093, 0.5962], ["O", 0.8342, 0.0391, 0.8645], ["O", 0.7365, 0.2624, 0.5012], ["O", 0.6959, 0.1774, 0.7271], ["O", 0.5616, 0.9084, 0.5977], ["Zr", 0.0803, 0.7592, 0.5203], ["Zr", 0.1038, 0.436, 0.7579], ["O", 0.4975, 0.688, 0.957], ["O", 0.6424, 0.1076, 0.9863], ["O", 0.973, 0.421, 0.5022], ["O", 0.7241, 0.8803, 0.7951], ["O", 0.7987, 0.9793, 0.7074], ["N", 0.2685, 0.0252, 0.942], ["Zr", 0.2238, 0.5417, 0.6067], ["O", 0.1043, 0.6311, 0.5649], ["O", 0.602, 0.0989, 0.4614], ["O", 0.2586, 0.7769, 0.5029], ["O", 0.5272, 0.5486, 0.4917], ["O", 0.1475, 0.0569, 0.6701], ["O", 0.342, 0.4379, 0.5599], ["O", 0.1207, 0.5747, 0.8164], ["O", 0.4865, 0.4059, 0.7531], ["Zr", 0.0405, 0.7267, 0.7265], ["O", 0.8793, 0.3595, 0.986], ["O", 0.8432, 0.7517, 0.7333], ["O", 0.2352, 0.2175, 0.4979], ["O", 0.4486, 0.6308, 0.8166], ["O", 0.0609, 0.636, 0.4729], ["O", 0.5704, 0.5508, 0.663], ["O", 0.683, 0.7844, 0.4976], ["Zr", 0.7556, 0.2287, 0.6682], ["O", 0.2438, 0.8231, 0.8159], ["Zr", 0.344, 0.7353, 0.7616], ["Zr", 0.1007, 0.7121, 0.8595], ["Zr", 0.5138, 0.7412, 0.6439], ["O", 0.2969, 0.4923, 0.8714], ["O", 0.4822, 0.0229, 0.6946], ["Zr", 0.905, 0.9102, 0.9019], ["O", 0.0144, 0.8123, 0.7881], ["O", 0.0108, 0.2345, 0.8693], ["O", 0.6653, 0.6978, 0.8825], ["O", 0.5132, 0.1036, 0.7721], ["O", 0.8225, 0.9557, 0.9604], ["O", 0.1262, 0.6712, 0.6475], ["N", 0.7599, 0.6227, 0.7982], ["O", 0.1328, 0.3608, 0.5973], ["Al", 0.8528, 0.7726, 0.7952], ["Zr", 0.9597, 0.7101, 0.6124], ["N", 0.2525, 0.7336, 0.9006], ["Zr", 0.1338, 0.1221, 0.9087], ["Zr", 0.9676, 0.3573, 0.5653], ["O", 0.3861, 0.8716, 0.9941], ["O", 0.3613, 0.8803, 0.6393], ["O", 0.4123, 0.9093, 0.4616]]}, "definitions": "The barrier for holes is the channel's valence edge less the insulator's, and that for electrons is the insulator's conduction edge less the channel's. By our own rule, the glass's valence edge passes over one filled level for every 20 anions, which in oxides usually puts it 0.2 to 0.7 eV under the highest, and with nitrogen can put it further. Its conduction edge passes over up to as many empty levels that are spread over fewer than ten atoms.", "run_times": ["r²SCAN and HSE06 on the channel's crystal in our DFT code (8 atoms): 26 s on 16 vCPUs (Intel Xeon).", "melt, quench and vibrations of the glass with PET-MAD, 6 runs (103 atoms): 1,138 to 2,050 s each on 4 vCPUs (AMD EPYC, Intel Xeon).", "r²SCAN relaxation of the glass in our DFT code, 6 runs (103 atoms): 181 to 484 s each on 16 vCPUs (AMD EPYC, Intel Xeon).", "levels of the glass in our DFT code, once with HSE06 and twice with dielectric-dependent PBE0, 6 runs (103 atoms): 314 to 489 s each on 16 vCPUs (Intel Xeon).", "melt and quench of the insulator on the channel with PET-MAD, 10 runs (217 atoms): 879 to 1,432 s each on 16 vCPUs (AMD EPYC).", "r²SCAN relaxation of the stack in our DFT code, 10 runs (217 atoms): 116 to 208 s each on 16 vCPUs (AMD EPYC, Intel Xeon)."]}